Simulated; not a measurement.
{"material": "amorphous SiO₂/largely crystalline HfO₂ with an oxide layer of 75% Nb and 25% Ba", "family": "dipole layers between amorphous silica and largely crystalline hafnia", "design": {"dopant": "Nb", "codopant": "Ba", "share": 25}, "added_cations_1e14_per_cm2": {"Ba": 1.81, "Nb": 5.44}, "method": "Learned potentials made this structure. NEP89 quenched the two films, and PET-MAD relaxed them, and then, with every mass set to 25 u, melted the middle of the stack at 5000 K, held it at 3200 K for 4.5 ps, cooled it to 1400 K in 9 ps and then to 100 K, and relaxed it. r²SCAN at 500 eV (PAW, Γ point, dipole correction) then relaxed it for up to 12 steps, towards 0.12 eV/Å. Atoms tagged 0 stayed where the potentials put them, and those tagged 2 moved as one body. The undoped stacks' and crystalline oxides' values were calculated beforehand in the DFT code, with the same PAW files. A threshold shift is the vacuum step of a blank, which is the same stack with a layer of HfO₂, less this stack's.", "check_against_measurements": "This method missed its check: for six elements, differences between mean shifts were 0.32 V off, where 0.25 was allowed and predicting no change gives 0.44. That supports a large change's direction, and not its size. The other quantities are unchecked. No measured shift was compared for Ba. No measured shift was compared for Nb.", "limits": "There is no silicon channel, gate metal or fixed charge, and the layer was put at the interface by hand. The potentials have no explicit long-range electrostatics. PET-MAD's energies favour large dipoles more than r²SCAN's do, so it probably exaggerates differences between layers. The slab's free faces can set its gap. The melt's height is fixed by an assumed volume for each oxide, which the added thickness mostly repeats.", "note": "This is one small glass. Its step scatters from glass to glass by 0.6 to 1.2 V, depending on the layer, so only the mean of many is a prediction. A state's shares are as the DFT code divides it among the atoms, and another division would give other shares.", "zero_of_the_shifts": "The blank only adds HfO₂ to HfO₂, which should shift nothing, yet its vacuum step lies 0.26 ± 0.05 V from that of the stack with no layer, for an unknown cause. So the zero of these shifts is unsure by about that much, and those from the blank were mostly more negative than the measured ones.", "threshold_shift_of_all_cells_V": {"mean": -0.672, "standard_error": 0.066, "cells": 127, "mean_from_the_stack_with_no_layer": -0.406}, "r2SCAN": {"vacuum_step_hafnia_less_silica_eV": -1.278, "slab_gap_eV": 3.293, "highest_filled_state_shares": {"O": 0.95, "Si": 0.0, "Hf": 0.05, "Nb": 0.0, "Ba": 0.0}, "lowest_empty_state_shares": {"O": 0.35, "Si": 0.0, "Hf": 0.04, "Nb": 0.61, "Ba": 0.0}, "threshold_shift_V": -0.618, "largest_force_left_eV_per_angstrom": 0.292, "dopants": {"Ba": {"effective_coordination_number": 7.32, "oxygen_bond_angstrom": 2.797, "share_of_its_oxygens_on_Si": 0.21, "share_of_its_oxygens_on_Hf": 0.63}, "Nb": {"effective_coordination_number": 5.38, "oxygen_bond_angstrom": 1.954, "share_of_its_oxygens_on_Si": 0.07, "share_of_its_oxygens_on_Hf": 0.79}}, "Si_O_Si_bridges": 45, "oxygens_on_one_Si": 6, "O_O_bonds": 0}, "structure_from_the_learned_potentials": {"cell_angstrom": [10.5, 10.5, 30.0], "elements": "O O O O Si Si O Si Si Si Si O O Si O O O O Si O O O Si O O O Si Si O Si Si Si Si O O O O Si O O O Si O Si O O O O Si O O O O O O Si Si O Si O O O O O Si O O O O Si O O Hf O O O O O O O O O O O O O O Hf O Hf O Hf O O Hf O O O O O Hf Hf O Hf O O O O O Hf O Hf Hf Hf O Hf O Hf O Hf O O O O O O Hf Hf Hf O Hf O O O Hf Hf Hf O O O O Hf Hf O O O O O O Nb O Nb O O Nb Nb O Ba O O Nb O O O O Nb Ba O O", "tags": "1110011010111111010010010010010001010111011110111000001101001110101001011121111211222112221122121211212122222221122212121212111222121121211211121111111111111111111111111", "positions_angstrom": [[1.292, 2.798, 10.015], [0.275, 6.917, 12.901], [0.844, 4.7, 13.987], [1.158, 9.436, 7.414], [10.282, 9.322, 8.22], [6.777, 6.166, 12.5], [1.928, 2.326, 12.494], [3.871, 9.848, 6.728], [8.608, 2.41, 14.351], [7.702, 5.45, 6.679], [3.79, 0.234, 9.612], [4.113, 6.761, 10.981], [1.395, 5.106, 11.357], [9.469, 7.692, 13.412], [3.905, 8.725, 12.695], [8.834, 3.293, 13.005], [6.388, 6.367, 6.48], [0.139, 0.81, 11.507], [8.786, 3.986, 9.072], [4.925, 8.612, 6.558], [10.2, 4.687, 9.37], [4.45, 1.598, 9.049], [5.206, 7.167, 7.241], [8.222, 0.095, 11.126], [5.641, 7.363, 8.806], [8.546, 9.056, 5.64], [4.029, 7.131, 12.557], [4.771, 2.083, 7.536], [7.656, 3.997, 5.945], [1.19, 4.411, 9.917], [1.164, 9.407, 5.802], [3.706, 4.853, 8.136], [9.131, 0.048, 6.043], [4.874, 4.936, 9.302], [3.899, 6.18, 7.2], [8.063, 3.577, 10.45], [9.299, 10.493, 7.672], [7.577, 3.369, 11.966], [6.317, 9.929, 12.812], [5.446, 6.703, 13.297], [9.624, 7.906, 7.759], [9.734, 10.015, 11.214], [2.817, 6.303, 13.217], [7.433, 0.547, 12.47], [4.82, 10.056, 10.652], [0.422, 7.996, 5.394], [2.444, 0.537, 10.44], [6.671, 6.437, 10.908], [5.337, 6.343, 10.0], [3.931, 3.467, 7.304], [6.352, 2.299, 7.404], [4.395, 0.877, 6.493], [0.125, 0.099, 5.336], [2.744, 9.601, 5.543], [8.404, 0.86, 13.783], [1.474, 1.635, 11.126], [9.46, 7.758, 6.124], [9.615, 9.047, 12.518], [7.792, 2.586, 6.75], [8.871, 6.288, 5.903], [6.678, 4.557, 12.577], [6.746, 1.984, 12.105], [8.12, 6.831, 13.064], [8.246, 1.367, 5.761], [4.767, 10.029, 12.28], [8.867, 2.793, 7.961], [9.858, 2.561, 15.364], [2.251, 5.004, 8.835], [7.91, 5.144, 8.285], [1.332, 5.713, 12.854], [3.472, 9.816, 8.316], [10.288, 9.341, 9.842], [4.479, 4.312, 20.402], [1.894, 9.484, 17.419], [1.437, 9.446, 24.661], [1.52, 2.636, 17.421], [8.961, 6.884, 18.759], [8.607, 4.1, 19.131], [2.954, 0.572, 19.145], [6.68, 5.948, 24.664], [0.777, 7.794, 18.986], [2.014, 5.308, 17.005], [1.752, 7.696, 22.844], [9.495, 9.451, 24.611], [9.491, 5.955, 24.618], [5.892, 1.544, 18.192], [0.314, 2.306, 20.692], [5.532, 0.698, 24.232], [4.282, 4.205, 22.651], [8.124, 5.951, 23.142], [5.633, 9.863, 20.1], [1.957, 6.089, 19.257], [4.282, 0.698, 22.646], [7.007, 4.2, 22.848], [4.779, 7.925, 20.459], [7.006, 0.699, 22.848], [0.427, 6.031, 20.765], [4.238, 5.958, 24.609], [6.097, 4.248, 19.046], [7.089, 0.387, 16.326], [5.536, 4.2, 24.236], [4.394, 0.886, 20.572], [7.006, 7.7, 22.85], [7.186, 5.922, 19.319], [1.755, 0.698, 22.844], [9.534, 0.7, 22.658], [9.494, 2.449, 24.613], [6.68, 9.45, 24.664], [1.752, 4.202, 22.838], [2.87, 9.447, 23.128], [4.239, 9.451, 24.601], [9.544, 0.552, 20.522], [2.891, 1.8, 14.112], [0.289, 0.698, 24.239], [9.533, 4.202, 22.659], [5.531, 7.699, 24.236], [5.002, 3.714, 16.516], [0.29, 4.198, 24.24], [8.278, 8.855, 17.35], [0.287, 7.697, 24.242], [3.259, 7.856, 19.14], [1.436, 5.944, 24.662], [8.466, 9.332, 20.952], [1.436, 2.452, 24.655], [3.806, 5.291, 18.591], [3.626, 2.879, 18.858], [0.669, 4.13, 15.825], [2.872, 5.949, 23.131], [8.122, 9.45, 23.14], [4.239, 2.45, 24.6], [7.204, 2.591, 19.474], [6.68, 2.449, 24.66], [1.206, 4.156, 19.407], [3.201, 9.477, 21.015], [8.124, 2.449, 23.138], [9.755, 7.677, 20.522], [2.871, 2.451, 23.126], [2.957, 2.451, 21.036], [5.635, 2.464, 20.781], [9.534, 7.696, 22.658], [8.36, 6.001, 21.018], [9.963, 4.231, 20.603], [6.701, 9.816, 18.204], [4.281, 7.698, 22.648], [4.386, 1.137, 15.604], [8.39, 2.352, 21.074], [4.146, 0.831, 12.94], [0.509, 9.422, 20.809], [3.066, 5.829, 20.962], [3.282, 9.88, 16.225], [0.498, 0.554, 18.97], [8.802, 7.045, 16.793], [3.342, 8.412, 15.273], [1.955, 0.406, 15.079], [5.987, 1.841, 16.284], [3.298, 3.822, 17.248], [9.936, 5.582, 16.426], [10.064, 0.05, 16.351], [7.227, 2.795, 15.15], [2.663, 3.396, 15.347], [1.873, 9.384, 19.44], [5.629, 6.057, 20.722], [8.171, 0.762, 18.993], [4.913, 9.488, 17.211], [6.231, 7.746, 18.931], [1.69, 2.187, 19.323], [4.78, 6.774, 16.478], [7.24, 6.158, 16.92], [9.385, 7.963, 15.022]]}, "structure_after_r2SCAN": {"cell_angstrom": [10.5, 10.5, 30.0], "elements": "O O O O Si Si O Si Si Si Si O O Si O O O O Si O O O Si O O O Si Si O Si Si Si Si O O O O Si O O O Si O Si O O O O Si O O O O O O Si Si O Si O O O O O Si O O O O Si O O Hf O O O O O O O O O O O O O O Hf O Hf O Hf O O Hf O O O O O Hf Hf O Hf O O O O O Hf O Hf Hf Hf O Hf O Hf O Hf O O O O O O Hf Hf Hf O Hf O O O Hf Hf Hf O O O O Hf Hf O O O O O O Nb O Nb O O Nb Nb O Ba O O Nb O O O O Nb Ba O O", "tags": "1110011010111111010010010010010001010111011110111000001101001110101001011121111211222112221122121211212122222221122212121212111222121121211211121111111111111111111111111", "positions_angstrom": [[1.419, 2.68, 10.036], [-0.072, 6.415, 12.667], [1.203, 4.614, 13.98], [1.158, 9.436, 7.414], [10.282, 9.322, 8.22], [6.707, 6.109, 12.516], [1.992, 2.118, 12.595], [3.871, 9.848, 6.728], [8.954, 2.231, 14.297], [7.702, 5.45, 6.679], [3.881, 0.194, 9.607], [4.079, 6.859, 10.932], [1.558, 4.924, 11.334], [9.452, 7.496, 13.317], [4.069, 8.821, 12.664], [9.048, 3.241, 13.016], [6.388, 6.367, 6.48], [0.233, 0.695, 11.498], [8.786, 3.986, 9.072], [4.925, 8.612, 6.558], [10.251, 4.569, 9.386], [4.45, 1.598, 9.049], [5.206, 7.167, 7.241], [8.354, -0.083, 11.082], [5.641, 7.363, 8.806], [8.546, 9.056, 5.64], [3.973, 7.22, 12.512], [4.771, 2.083, 7.536], [7.656, 3.997, 5.945], [1.252, 4.289, 9.898], [1.164, 9.407, 5.802], [3.706, 4.853, 8.136], [9.131, 0.048, 6.043], [4.85, 4.937, 9.316], [3.899, 6.18, 7.2], [8.1, 3.622, 10.482], [9.299, 10.493, 7.672], [7.753, 3.358, 12.028], [6.491, 9.904, 12.791], [5.3, 6.533, 13.244], [9.624, 7.906, 7.759], [9.873, 9.875, 11.211], [2.581, 6.631, 13.048], [7.643, 0.475, 12.422], [5.021, 10.004, 10.534], [0.422, 7.996, 5.394], [2.59, 0.427, 10.536], [6.615, 6.321, 10.922], [5.297, 6.352, 9.995], [3.931, 3.467, 7.304], [6.352, 2.299, 7.404], [4.395, 0.877, 6.493], [0.125, 0.099, 5.336], [2.744, 9.601, 5.543], [8.711, 0.722, 13.658], [1.578, 1.522, 11.168], [9.46, 7.758, 6.124], [9.831, 8.847, 12.479], [7.792, 2.586, 6.75], [8.871, 6.288, 5.903], [6.849, 4.514, 12.705], [6.991, 1.932, 12.115], [7.917, 6.979, 13.108], [8.246, 1.367, 5.761], [4.988, 10.046, 12.16], [8.867, 2.793, 7.961], [10.271, 2.306, 15.23], [2.251, 5.004, 8.835], [7.91, 5.144, 8.285], [1.325, 5.631, 12.752], [3.472, 9.816, 8.316], [10.404, 9.254, 9.823], [4.906, 3.862, 20.304], [2.277, 9.049, 17.288], [1.826, 8.955, 24.548], [1.967, 2.191, 17.322], [9.319, 6.475, 18.666], [9.023, 3.623, 19.002], [3.374, 0.104, 19.005], [7.069, 5.457, 24.551], [1.168, 7.329, 18.867], [2.399, 4.93, 16.996], [2.141, 7.205, 22.731], [9.884, 8.96, 24.498], [9.88, 5.464, 24.506], [6.276, 1.091, 18.075], [0.712, 1.828, 20.589], [5.921, 0.208, 24.12], [4.671, 3.715, 22.538], [8.513, 5.461, 23.029], [6.015, 9.394, 19.987], [2.341, 5.626, 19.146], [4.671, 0.208, 22.533], [7.397, 3.71, 22.735], [5.147, 7.445, 20.334], [7.396, 0.209, 22.735], [0.824, 5.562, 20.646], [4.627, 5.467, 24.496], [6.509, 3.795, 18.955], [7.496, -0.022, 16.179], [5.925, 3.709, 24.123], [4.786, 0.42, 20.463], [7.395, 7.209, 22.738], [7.581, 5.475, 19.213], [2.144, 0.208, 22.731], [9.923, 0.209, 22.545], [9.883, 1.959, 24.5], [7.07, 8.959, 24.551], [2.142, 3.711, 22.726], [3.259, 8.957, 23.015], [4.628, 8.96, 24.488], [9.942, 0.083, 20.407], [3.164, 1.528, 14.055], [0.678, 0.207, 24.126], [9.922, 3.711, 22.546], [5.921, 7.208, 24.124], [5.36, 3.268, 16.442], [0.679, 3.708, 24.127], [8.693, 8.483, 17.306], [0.676, 7.206, 24.129], [3.655, 7.392, 18.985], [1.825, 5.454, 24.549], [8.862, 8.859, 20.839], [1.826, 1.961, 24.542], [4.227, 4.844, 18.514], [4.035, 2.437, 18.788], [1.062, 3.873, 15.73], [3.262, 5.459, 23.018], [8.511, 8.959, 23.027], [4.628, 1.96, 24.487], [7.606, 2.131, 19.362], [7.07, 1.959, 24.547], [1.604, 3.68, 19.314], [3.578, 8.99, 20.884], [8.513, 1.959, 23.026], [10.156, 7.209, 20.414], [3.26, 1.96, 23.013], [3.33, 1.924, 20.93], [6.034, 1.987, 20.668], [9.924, 7.206, 22.545], [8.765, 5.507, 20.902], [10.357, 3.756, 20.492], [7.071, 9.384, 18.103], [4.67, 7.207, 22.535], [4.752, 0.741, 15.441], [8.789, 1.887, 20.958], [4.437, 0.937, 12.7], [0.905, 8.964, 20.691], [3.483, 5.375, 20.85], [3.654, 9.487, 16.091], [0.906, 0.092, 18.854], [9.145, 6.689, 16.697], [3.732, 8.017, 15.15], [2.327, 0.024, 14.965], [6.365, 1.405, 16.177], [3.685, 3.406, 17.191], [10.366, 5.304, 16.394], [10.416, -0.295, 16.202], [7.624, 2.512, 15.207], [3.01, 3.131, 15.255], [2.26, 8.924, 19.307], [6.046, 5.606, 20.622], [8.566, 0.309, 18.884], [5.3, 9.101, 17.075], [6.582, 7.288, 18.796], [2.099, 1.717, 19.222], [5.146, 6.389, 16.427], [7.613, 5.756, 16.783], [9.624, 7.666, 14.925]]}, "run_times": ["melt and quench of 2 cells with the learned potential PET-MAD, 64 runs (169 atoms): 2,236 to 5,344 s each on 4 vCPUs (AMD EPYC, Intel Xeon).", "r²SCAN relaxation, 127 runs (169 atoms): 127 to 1,087 s each on 16 vCPUs (AMD EPYC, Intel Xeon).", "HSE06 single point, 4 runs (169 atoms): 777 to 958 s each on 16 vCPUs (Intel Xeon)."]}